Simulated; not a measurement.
{"formula": "CaScMg6", "space_group": "P4/mmm", "property": "magnetic ground state among collinear orders", "method": {"name": "r²SCAN", "program": "dft", "known_error": "On metals with no moment on V to Ni or in an f shell in our tests, it told rightly whether a magnet has a net moment or is an antiferromagnet in 4 of 7, gave moments to 7 of 18 that have no magnetic order, and made weak magnets' moments several times too large. Its competing phases and elements may have used any of our builds. Put on one zero, their energies agreed within 0.13 meV per atom in nine of ten, but about one magnetic run in fifty ended in another state."}, "notes": ["The moments are spins alone, and a site's is that within a sphere whose radius is about 0.4 of its atom's shortest bond."], "caution": "Some of these results are doubtful; see the notes after them.", "structure": {"cell": {"a": 4.621, "c": 9.314}, "sites": [["Ca", "1a", 0, 0, 0], ["Sc", "1b", 0, 0, 0.5], ["Mg", "1c", 0.5, 0.5, 0], ["Mg", "1d", 0.5, 0.5, 0.5], ["Mg", "4i", 0, 0.5, 0.2629]], "relaxed_in": "r²SCAN", "starting_structure": "a calculated one from the Alexandria database"}, "values": {"magnetic_order": "antiferromagnetic", "kind_of_order_is_decided_in_this_method": false, "net_moment_μB_per_formula_unit": 0.0, "site_moments_μB": {"Sc": [0.3, -0.3]}, "list_of_orders": [{"order": "the ground state's order (spins opposed in all of the Sc–Sc pairs at 4.62 Å and all at 9.31 Å)", "energy_meV_per_magnetic_atom": -5.1}, {"order": "no moments", "energy_meV_per_magnetic_atom": 0}]}, "ground_state": {"method": "r²SCAN", "program": "dft", "energy_above_hull_meV_per_atom": 51}, "notes_on_the_results": {"notes": ["By their coarse meshes of k-points, the list's energies can be several meV off.", "The magnetic order is undecided, since the lowest states are too close to rank with confidence. The values are for one of them. Spins are opposed in all of the Sc–Sc pairs at 4.62 Å and in none at 6.53 Å. The spins form alternating (111) layers, 3.1 Å apart. Only some starts reach its moments, and DFT often gives such a metal moments that the real one lacks, so this one's may not be real.", "This is the lowest state found from seven collinear starts. The list's distances and energies, per Sc, are from rougher runs with fewer k-points, on the structure relaxed from parallel spins. With the full k-points, and relaxed only where that promised a gain, this state lies 3.7 meV per Sc below the state without moments. Relaxing this order promised next to no gain, so its structure is the one to which the parallel start relaxed."]}}